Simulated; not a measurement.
{"formula": "HfGa2Ge", "space_group": "I4/mmm", "property": "electric field gradients and quadrupole couplings", "method": {"name": "r²SCAN", "program": "dft", "known_error": "In our tests on 74 crystals, 83 quadrupole couplings of various elements lay typically 10% from the measured ones, and within 25% four times in five, though small ones can be far off."}, "notes": ["The gradients are for atoms at rest. Vzz is the tensor's principal value of largest size. A coupling is the size of eQVzz/h, for the isotope's tabulated quadrupole moment Q (Stone, IAEA, INDC(NDS)-0833, 2021).", "Spin–orbit coupling is left out, which can move the gradients at and beside Hf. In our tests it moved some heavy elements' by next to nothing, and Bi's in Bi₂Se₃ by over half."], "caution": "Some of these results are doubtful; see the notes after them.", "structure": {"cell": {"a": 3.839, "c": 9.264}, "sites": [["Hf", "2a", 0, 0, 0], ["Ga", "4d", 0, 0.5, 0.25], ["Ge", "2b", 0, 0, 0.5]], "relaxed_in": "r²SCAN", "starting_structure": "a calculated one from the Alexandria database"}, "values": {"sites": {"Hf": {"Vzz_1e21_V_per_m2": -0.83, "asymmetry": 0.0, "isotope": "177Hf", "quadrupole_coupling_size_MHz": 67.2, "highest_NQR_line_MHz": 14.4}, "Ga": {"Vzz_1e21_V_per_m2": 0.0}, "Ge": {"Vzz_1e21_V_per_m2": 20.6, "asymmetry": 0.0, "isotope": "73Ge", "quadrupole_coupling_size_MHz": 97.4, "highest_NQR_line_MHz": 16.2}}}, "ground_state": {"method": "r²SCAN", "program": "dft", "energy_above_hull_meV_per_atom": 98, "magnetic_order": "none"}, "notes_on_the_results": {"notes": ["At Ga, Vzz is under 0.005 in size, and is counted as zero.", "At Hf and Ge, a coarser mesh of k-points may change the gradient by up to a quarter, or by 0.04 × 10²¹ V/m² where it is small."]}, "run_times": {"this_property": ["r²SCAN single point with electric field gradients (4 atoms, 15,552 k-points): 23 s on 16 vCPUs (AMD EPYC).", "r²SCAN single point with electric field gradients (4 atoms, 5,400 k-points): 22 s on 4 vCPUs (AMD EPYC).", "Together these used 7.6 vCPU-minutes."]}}